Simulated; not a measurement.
{"formula": "SrCa2CdF8", "space_group": "Pmmm", "property": "electric field gradients and quadrupole couplings", "method": {"name": "r²SCAN", "program": "dft", "known_error": "In our tests on 74 crystals, 83 quadrupole couplings of various elements lay typically 10% from the measured ones, and within 25% four times in five, though small ones can be far off."}, "notes": ["The gradients are for atoms at rest. Vzz is the tensor's principal value of largest size. A coupling is the size of eQVzz/h, for the isotope's tabulated quadrupole moment Q (Stone, IAEA, INDC(NDS)-0833, 2021). A site's number counts its element's sites in the structure's order.", "The remaining notes are on the crystal's structure and ground state.", "The gap of a halide in r²SCAN is typically 25 to 35% too narrow, by our tests."], "caution": "Some of these results are doubtful; see the notes after them.", "values": {"sites": {"Sr": {"Vzz_1e21_V_per_m2": -1.02, "asymmetry": 0.81, "isotope": "87Sr", "quadrupole_coupling_size_MHz": 7.54, "highest_NQR_line_MHz": 1.19}, "Ca": {"Vzz_1e21_V_per_m2": 0.28, "asymmetry": 0.82, "Vzz_axis": "along b", "isotope": "43Ca", "quadrupole_coupling_size_MHz": 0.275, "highest_NQR_line_MHz": 0.055}, "Cd": {"Vzz_1e21_V_per_m2": 1.49, "asymmetry": 0.37}, "F1": {"Vzz_1e21_V_per_m2": 1.19, "asymmetry": 0.04}, "F2": {"Vzz_1e21_V_per_m2": -2.04, "asymmetry": 0.41}, "F3": {"Vzz_1e21_V_per_m2": 2.59, "asymmetry": 0.45}}}, "structure": {"cell": {"a": 3.911, "b": 5.527, "c": 7.769}, "sites": [["Sr", "1a", 0, 0, 0], ["Ca", "2t", 0.5, 0.5, 0.2571], ["Cd", "1c", 0, 0, 0.5], ["F", "2o", 0.5, 0.265, 0], ["F", "2p", 0.5, 0.2462, 0.5], ["F", "4u", 0, 0.256, 0.2614]], "relaxed_in": "r²SCAN", "starting_structure": "a calculated one from the Alexandria database"}, "ground_state": {"method": "r²SCAN", "program": "dft", "energy_above_hull_meV_per_atom": 13, "magnetic_order": "none"}, "notes_on_the_results": {"notes": ["Where the asymmetry is near 1, Vzz's sign and axis say little."]}, "run_times": {"this_property": ["r²SCAN single point with electric field gradients (12 atoms, 240 k-points): 14 s on 4 vCPUs (Intel Xeon)."]}}